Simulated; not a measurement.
{"series": "Guests put into the same voids of amorphous Cu₅₀Ta₅₀, in which only the guest changes", "guest": "Sn", "host": "amorphous Cu₅₀Ta₅₀", "what": "One extra Sn atom, put in turn into each cell's roomiest void and the roomiest that lies 4.5 Å or more from that, and the lowest way that was found out of the place in which it comes to rest. That can be the site of a host atom, which it has pushed away. These are single hops, often uphill or with neighbours moving too, and not a path across the film.", "method": "Plane-wave PAW DFT in our DFT code, in neutral cells at the host's own lattice, with a Gaussian smearing of 0.1 eV and no vibrational terms. r²SCAN relaxed the atoms to about 0.025 eV/Å, and ran climbing-image elastic bands to 0.06, at the one k-point (¼, ¼, ¼) and without the program's default test that a top has only one unstable direction. Its energies are single points with a search for lower electronic states, on a shifted 2×2×2 mesh, with a smooth cutoff centred on 510 eV, and are extrapolated to no smearing. PBEsol and RPBE have the same structures, scaled to the host's volume in that functional, with no relaxation or search of their own, so a very low barrier can come out negative. They start from r²SCAN's state, or for a foreign guest from V to Ni afresh, with a moment on it.", "search": "The learned potential PET-MAD-S 1.6 let the guest fall, up to six times, to any lower state that it found within 2 Å or behind a barrier under 0.3 eV. It then pulled it in up to 16 directions until it rested in a well 2 Å or more away, and relaxed up to six of those paths. r²SCAN ran up to four of the lowest. From r²SCAN's start, another learned potential then made bands to up to 32 points around the guest, and r²SCAN ran up to three of the lowest. Where r²SCAN met a lower start, both searches proposed again from there, for up to six rounds in all. r²SCAN's lowest band from the last start that moves the guest 1.8 Å or more is given, with any that ends in a well preferred. In 1 of the voids a like guest's result pointed to a much lower path or site, so its path, or its whole structure with this guest in its place, was tried too, with more rounds from any lower start. ", "definitions": "The solution energy is the cell's with the guest, less the host's and that of an atom of the guest's element. Where the host relaxed to a lower state once the guest was taken out, that state is the reference (host_settled_by_eV). The barrier is the path's top over its start, and the top over the element is the sum of those two. Any settling of the glass along the path counts in its top and end. An element's reference is its crystal, relaxed in each functional: white (β) Sn. A rate is (kT/h) exp(−barrier/kT), with that prefactor assumed, for a guest that is already at the start. It ignores the hop back, and so is no rate of diffusion. Neighbours lie within 0.45 Å of the sum of the two covalent radii. Charges and volumes are Bader's, and are null where the program warned of unstable basins at or beside the guest, and for Be, whose charges proved erratic. Moments are Hirshfeld's, and in a host that is otherwise no magnet a small one on the cell alone may be an artefact. atoms_near lists those within 3.6 Å of the guest, by their x, y and z from it in Å. band is at the one k-point, and gives each image's distance of the guest from its start in Å, and its energy in eV. Of the other bands, an unfinished one was usually stopped as too high, so its top is no saddle, and one to no well ends under 0.05 eV below its top. band's_warnings are the program's own codes. estimated_change_at_a_relaxed_volume_eV comes from the pressures and the bulk modulus, and isn't included in any value.", "lab_check": "This missed its check. In 16 scored cases in glasses of metals alone, the main method's mean barrier was on average 48% from the measured activation energy of diffusion (Hahn et al., 1987; Dörner and Mehrer, 1991; Sharma et al., 1994; Faupel et al., 2003; Rigoni et al., 2024), and too low in all, where our mark was 20%. So these single hops' barriers and rates shouldn't be taken for those of long-range diffusion. Changes between guests in one glass were off by a mean of 0.18 eV, or 65% of their measured size, and 8 of the 8 over 0.3 eV had the right sign. Ag's mean barrier in CuZr was 32% over a doubtful measurement that we had set aside beforehand. No solution energy was checked.", "known_errors": "Sites differ, so in nitrides and carbides a case's mean solution energy has a standard error of about 0.24 eV (34% of its typical size), and its mean barrier one of 0.23 eV (18%). In other hosts those are 0.16 eV (26%) and 0.18 eV (16%). A missed path leaves a barrier too high, and a missed site leaves a solution energy too high and usually its barrier too low. A settling of the glass that no run exposed counts as binding, and leaves a solution energy too low. The later rounds of the search lowered the first round's top by over 0.1 eV in 161 of 791 voids. In 5% of hops the motion across the top is chiefly the host's, so the barrier of the guest's own step may differ. In 15 cases, a search twice as hard from another seed moved 90 solution energies by a mean of 0.24 eV (31% of their mean size): 22 down and 14 up by over 0.1 eV, and at worst by 2.0. It moved 88 barriers by a mean of 0.29 eV (22% of their mean size): 22 down and 24 up by over 0.1 eV, and at worst by 2.5. It moved those 15 cases' mean barriers by a mean of 0.16 eV (12% of their mean size). Going from the one k-point to the mesh moved 1309 barriers of voids and vacancies by a mean of 0.05 eV (5% of their mean size), and a 3×3×3 mesh then moved 16 voids' barriers by a mean of 0.02 eV (1% of their mean size). VASP's r²SCAN, on the same structures, differed from 23 barriers by a mean of 0.005 eV (0.5% of their mean size). The test of a top's order left 13 voids' barriers unchanged, 12 of them in metallic glasses. Three more, in trial cells of nitrides, gave no comparison, as the repeat found a lower start. No larger cell was tried.", "the_host": {"cells": "3 periodic cells with no surface, chosen from four or five for a low energy and no strong Bragg peak, though so small a cell can be partly ordered or demixed. Learned potentials quenched them from the melt (NEP89, under 1 GPa, at about 2 K/ps; PET-MAD-S 1.6 at about 50 K/ps). The learned PET-MAD-S 1.6 annealed each briefly and kept whichever of 550 or more local disturbances, swaps of unlike atoms among them, lowered it, and r²SCAN relaxed it to about zero stress. Such a glass can still settle further, and a deposited film can be more porous, less pure or crystalline.", "atoms_in_a_cell": {"Cu": 50, "Ta": 50}, "in_r²SCAN_without_spin": {"density_g_cm3": 13.54, "one_cell's_rough_bulk_modulus_GPa": 190, "states_at_the_Fermi_level_per_eV_and_atom": 0.66}}, "over_the_voids": {"solution_energy_eV": {"count": 6, "mean": {"r²SCAN": 0.53, "PBEsol": 0.57, "RPBE": 0.65}, "r²SCAN's_range": [0.0], "r²SCAN's_standard_error": 0.21, "methods'_agreement_beyond_0.05_eV": {"on_each_member's_sign": {"agree": 4, "disagree": 0, "too_close_to_tell": 2}, "on_each_pair's_order": {"agree": 13, "disagree": 0, "too_close_to_tell": 2}}}, "barrier_eV": {"count": 6, "mean": {"r²SCAN": 1.14, "PBEsol": 1.08, "RPBE": 0.99}, "r²SCAN's_range": [1.52], "r²SCAN's_standard_error": 0.09, "methods'_agreement_beyond_0.05_eV": {"on_each_member's_sign": {"agree": 6, "disagree": 0}, "on_each_pair's_order": {"agree": 12, "disagree": 0, "too_close_to_tell": 3}}}, "top_over_the_element_eV": {"count": 6, "mean": {"r²SCAN": 1.67, "PBEsol": 1.65, "RPBE": 1.64}, "r²SCAN's_range": [1.3], "r²SCAN's_standard_error": 0.14, "methods'_agreement_beyond_0.05_eV": {"on_each_member's_sign": {"agree": 6, "disagree": 0}, "on_each_pair's_order": {"agree": 12, "disagree": 0, "too_close_to_tell": 3}}}}, "voids": [{"cell": 1, "took_the_site_of_a_host_atom": "Cu", "solution_energy_eV": {"PBEsol": 1.26, "RPBE": 1.3}, "barrier_eV": {"PBEsol": 0.92, "RPBE": 0.7}, "top_over_the_element_eV": {"RPBE": 2.0}, "end_over_start_eV": {"RPBE": -0.27}, "log10_of_the_hop's_rate_per_s": {"100 °C": {"r²SCAN": 0.2, "PBEsol": 0.4, "RPBE": 3.4, "spread": 3.2}, "400 °C": {"r²SCAN": 6.1, "PBEsol": 6.2, "RPBE": 7.9, "spread": 1.8}}, "in_r²SCAN": {"start's_distance_from_the_void_Å": 2.1, "at_the_start": {"neighbours": {"Cu": {"count": 10, "shortest_Å": 2.53, "mean_Å": 2.81}, "Ta": {"count": 4, "shortest_Å": 2.75, "mean_Å": 2.9}}, "charge_e": -0.15, "volume_Å³": 18.5, "moment_μB": 0.0, "atoms_near": "Cu -1.34 -0.37 2.12; Cu 1.45 -1.99 -1.03; Cu 0.96 2.29 -1.12; Ta -0.02 -0.34 -2.73; Cu 2.46 0.38 -1.31; Cu 1.13 0.34 2.56; Cu -1.44 2.13 -1.20; Cu -2.58 1.07 0.46; Cu 2.66 -0.71 0.73; Ta -0.47 2.37 1.54; Cu -2.54 -0.59 -1.42; Ta 0.79 -2.31 1.69; Cu 2.31 1.72 0.92; Ta -1.15 -2.69 -0.76"}, "host_atoms_displaced_over_1_Å_at_the_start": {"Cu": 2}, "rise_in_the_cell's_pressure_on_insertion_GPa": 2.94, "estimated_change_at_a_relaxed_volume_eV": {"solution_energy": -0.21, "barrier": -0.08}, "at_the_top": {"neighbours": {"Cu": {"count": 6, "shortest_Å": 2.48, "mean_Å": 2.62}, "Ta": {"count": 5, "shortest_Å": 2.65, "mean_Å": 3.06}}, "charge_e": -0.08, "volume_Å³": 18.6, "moment_μB": 0.0, "atoms_near": "Cu -1.82 -1.06 1.32; Cu 1.30 2.13 0.06; Cu 2.25 -0.07 -1.17; Cu -0.51 1.61 1.94; Ta -1.33 -1.33 -1.86; Cu -1.77 1.32 -1.60; Ta 2.05 -0.37 1.84; Cu 0.26 -2.31 1.76; Ta 0.74 1.70 -2.54; Ta 1.41 -2.83 -0.68; Cu -1.84 2.88 0.32; Ta -3.33 0.92 0.61"}, "moving_most_across_the_top": "Ta, 2.6 Å from the guest", "at_the_end": {"neighbours": {"Cu": {"count": 4, "shortest_Å": 2.51, "mean_Å": 2.57}, "Ta": {"count": 6, "shortest_Å": 2.93, "mean_Å": 3.03}}, "charge_e": -0.17, "volume_Å³": 19.4, "moment_μB": 0.0}, "jump_Å": 2.65, "neighbours_left_behind": 8, "other_atoms_that_moved_over_1_Å": ["Cu 2.7", "Ta 2.6", "Ta 2.2", "Cu 2.0", "Cu 1.4"], "band": [[0.0, 0.0], [0.2, 0.22], [0.7, 0.33], [1.1, 0.34], [1.5, 0.48], [1.9, 0.79], [2.0, 1.01], [2.2, 0.91], [2.3, 0.92], [2.5, 0.32], [2.6, 0.19]], "other_bands'_tops_eV": ["1.64", "1.90", "1.98 (unfinished)", "2.33 (unfinished)", "3.08 (unfinished)"], "moved_with_spin": false, "rise_in_the_cell's_pressure_from_start_to_top_GPa": 0.51}}, {"cell": 1, "solution_energy_eV": {"r²SCAN": 0.99, "PBEsol": 0.98, "RPBE": 1.0}, "barrier_eV": {"r²SCAN": 0.96, "PBEsol": 0.89, "RPBE": 0.72}, "top_over_the_element_eV": {"r²SCAN": 1.95, "PBEsol": 1.87, "RPBE": 1.71}, "end_over_start_eV": {"r²SCAN": 0.69, "PBEsol": 0.65, "RPBE": 0.54}, "log10_of_the_hop's_rate_per_s": {"100 °C": {"r²SCAN": -0.1, "PBEsol": 0.9, "RPBE": 3.2, "spread": 3.3}, "400 °C": {"r²SCAN": 6.0, "PBEsol": 6.5, "RPBE": 7.8, "spread": 1.8}}, "in_r²SCAN": {"start's_distance_from_the_void_Å": 0.7, "at_the_start": {"neighbours": {"Cu": {"count": 5, "shortest_Å": 2.46, "mean_Å": 2.62}, "Ta": {"count": 6, "shortest_Å": 2.62, "mean_Å": 2.86}}, "charge_e": -0.46, "volume_Å³": 18.7, "moment_μB": 0.0}, "host_atoms_displaced_over_1_Å_at_the_start": {"Ta": 1}, "rise_in_the_cell's_pressure_on_insertion_GPa": 2.88, "estimated_change_at_a_relaxed_volume_eV": {"solution_energy": -0.2, "barrier": -0.06}, "at_the_top": {"neighbours": {"Cu": {"count": 3, "shortest_Å": 2.49, "mean_Å": 2.65}, "Ta": {"count": 7, "shortest_Å": 2.6, "mean_Å": 2.86}}, "charge_e": -0.56, "volume_Å³": 19.7, "moment_μB": 0.0, "atoms_near": "Cu -0.98 1.92 -1.25; Cu 1.68 -0.21 1.90; Ta -2.50 0.30 0.65; Ta 2.54 -0.30 -0.73; Ta 0.62 -2.67 -0.12; Ta -0.24 2.19 1.79; Ta 0.35 -0.75 -2.76; Cu 1.25 2.59 -0.49; Ta -1.98 -2.00 -1.35; Ta -0.87 -0.46 3.04; Cu 1.50 1.67 -2.68"}, "moving_most_across_the_top": "the guest", "at_the_end": {"neighbours": {"Cu": {"count": 2, "shortest_Å": 2.53, "mean_Å": 2.59}, "Ta": {"count": 9, "shortest_Å": 2.67, "mean_Å": 2.95}}, "charge_e": -0.67, "volume_Å³": 20.2, "moment_μB": 0.0}, "jump_Å": 2.53, "neighbours_left_behind": 5, "other_atoms_that_moved_over_1_Å": ["Ta 1.7"], "band": [[0.0, 0.0], [0.3, 0.21], [0.7, 0.65], [0.9, 0.83], [1.2, 0.9], [1.6, 0.86], [1.9, 0.81], [2.2, 0.67], [2.5, 0.56]], "other_bands'_tops_eV": ["0.90", "1.06", "1.50", "1.06 (unfinished)", "1.33 (unfinished)"], "moved_with_spin": false, "rise_in_the_cell's_pressure_from_start_to_top_GPa": 0.39}}, {"cell": 2, "took_the_site_of_a_host_atom": "Cu", "solution_energy_eV": {"r²SCAN": 0.0, "PBEsol": 0.03, "RPBE": 0.21}, "barrier_eV": {"r²SCAN": 1.29, "PBEsol": 1.16, "RPBE": 1.13}, "top_over_the_element_eV": {"r²SCAN": 1.3, "PBEsol": 1.19, "RPBE": 1.34}, "end_over_start_eV": {"r²SCAN": 0.61, "PBEsol": 0.52, "RPBE": 0.42}, "log10_of_the_hop's_rate_per_s": {"100 °C": {"r²SCAN": -4.6, "PBEsol": -2.8, "RPBE": -2.4, "spread": 2.2}, "400 °C": {"r²SCAN": 3.5, "PBEsol": 4.5, "RPBE": 4.7, "spread": 1.2}}, "in_r²SCAN": {"start's_distance_from_the_void_Å": 1.7, "at_the_start": {"neighbours": {"Cu": {"count": 10, "shortest_Å": 2.66, "mean_Å": 2.85}, "Ta": {"count": 4, "shortest_Å": 2.85, "mean_Å": 3.04}}, "charge_e": 0.01, "volume_Å³": 19.4, "moment_μB": 0.0}, "host_atoms_displaced_over_1_Å_at_the_start": {"Cu": 4}, "rise_in_the_cell's_pressure_on_insertion_GPa": 2.57, "estimated_change_at_a_relaxed_volume_eV": {"solution_energy": -0.16, "barrier": -0.02}, "at_the_top": {"neighbours": {"Cu": {"count": 11, "shortest_Å": 2.39, "mean_Å": 2.68}, "Ta": {"count": 1, "shortest_Å": 3.02, "mean_Å": 3.02}}, "charge_e": 0.31, "volume_Å³": 17.0, "moment_μB": 0.0}, "moving_most_across_the_top": "Cu, 2.7 Å from the guest", "at_the_end": {"neighbours": {"Cu": {"count": 9, "shortest_Å": 2.57, "mean_Å": 2.63}, "Ta": {"count": 2, "shortest_Å": 2.99, "mean_Å": 3.18}}, "charge_e": 0.19, "volume_Å³": 18.1, "moment_μB": 0.0}, "jump_Å": 2.27, "neighbours_left_behind": 8, "other_atoms_that_moved_over_1_Å": ["Cu 2.6", "Cu 1.8", "Cu 1.5", "Cu 1.0"], "band": [[0.0, 0.0], [0.4, 0.42], [0.7, 0.97], [1.0, 1.27], [1.4, 1.39], [1.6, 1.17], [1.8, 0.88], [2.0, 0.82], [2.2, 0.94], [2.3, 0.88], [2.3, 0.82]], "band's_warnings": ["neb_end_point"], "other_bands'_tops_eV": ["1.54 (unfinished)", "2.16 (unfinished)", "2.44 (unfinished)", "2.82 (unfinished)", "2.95 (unfinished)"], "moved_with_spin": false, "rise_in_the_cell's_pressure_from_start_to_top_GPa": 0.18}}, {"cell": 2, "took_the_site_of_a_host_atom": "Cu", "solution_energy_eV": {"r²SCAN": 0.37, "PBEsol": 0.4, "RPBE": 0.54}, "barrier_eV": {"r²SCAN": 1.09, "PBEsol": 1.08, "RPBE": 0.99}, "top_over_the_element_eV": {"r²SCAN": 1.45, "PBEsol": 1.49, "RPBE": 1.53}, "end_over_start_eV": {"r²SCAN": 0.6, "PBEsol": 0.57, "RPBE": 0.54}, "log10_of_the_hop's_rate_per_s": {"100 °C": {"r²SCAN": -1.8, "PBEsol": -1.7, "RPBE": -0.5, "spread": 1.3}, "400 °C": {"r²SCAN": 5.0, "PBEsol": 5.0, "RPBE": 5.7, "spread": 0.7}}, "in_r²SCAN": {"start's_distance_from_the_void_Å": 2.8, "at_the_start": {"neighbours": {"Cu": {"count": 6, "shortest_Å": 2.54, "mean_Å": 2.74}, "Ta": {"count": 6, "shortest_Å": 2.82, "mean_Å": 2.97}}, "charge_e": -0.34, "volume_Å³": 19.8, "moment_μB": 0.0}, "host_atoms_displaced_over_1_Å_at_the_start": {"Cu": 3}, "rise_in_the_cell's_pressure_on_insertion_GPa": 2.65, "estimated_change_at_a_relaxed_volume_eV": {"solution_energy": -0.18, "barrier": -0.06}, "at_the_top": {"neighbours": {"Cu": {"count": 6, "shortest_Å": 2.42, "mean_Å": 2.74}, "Ta": {"count": 5, "shortest_Å": 2.76, "mean_Å": 2.9}}, "charge_e": -0.27, "volume_Å³": 19.7, "moment_μB": 0.0, "atoms_near": "Cu -0.14 1.74 1.68; Cu -0.97 -1.27 -1.93; Cu 2.38 -1.23 0.62; Ta 1.90 -0.28 -1.98; Cu -0.18 1.28 -2.47; Ta -0.30 -2.41 1.48; Ta -1.86 2.16 -0.51; Cu 0.95 -2.59 -0.98; Ta -2.15 0.22 2.05; Ta 2.57 1.47 0.65; Cu 1.39 0.19 2.72; Cu -2.69 -2.13 0.43; Cu 0.37 3.55 0.24"}, "moving_most_across_the_top": "Cu, 2.5 Å from the guest", "at_the_end": {"neighbours": {"Cu": {"count": 5, "shortest_Å": 2.39, "mean_Å": 2.56}, "Ta": {"count": 5, "shortest_Å": 2.75, "mean_Å": 2.92}}, "charge_e": -0.27, "volume_Å³": 18.8, "moment_μB": 0.0}, "jump_Å": 2.09, "neighbours_left_behind": 5, "other_atoms_that_moved_over_1_Å": ["Cu 2.3", "Cu 2.2"], "band": [[0.0, 0.0], [0.1, 0.1], [0.2, 0.43], [0.4, 0.9], [0.7, 1.05], [1.0, 1.07], [1.5, 1.1], [1.6, 1.02], [1.9, 0.62], [1.9, 0.52], [2.1, 0.54]], "band's_warnings": ["neb_end_point"], "other_bands'_tops_eV": ["1.10", "1.10", "1.41 (unfinished)", "2.94 (unfinished)"], "moved_with_spin": false, "rise_in_the_cell's_pressure_from_start_to_top_GPa": 0.41}}, {"cell": 3, "took_the_site_of_a_host_atom": "Cu", "solution_energy_eV": {"r²SCAN": 0.03, "PBEsol": 0.09, "RPBE": 0.3}, "barrier_eV": {"r²SCAN": 1.52, "PBEsol": 1.47, "RPBE": 1.44}, "top_over_the_element_eV": {"r²SCAN": 1.54, "PBEsol": 1.56, "RPBE": 1.74}, "end_over_start_eV": {"r²SCAN": 1.44, "PBEsol": 1.46, "RPBE": 1.37}, "log10_of_the_hop's_rate_per_s": {"100 °C": {"r²SCAN": -7.6, "PBEsol": -6.9, "RPBE": -6.6, "spread": 1.0}, "400 °C": {"r²SCAN": 1.8, "PBEsol": 2.1, "RPBE": 2.4, "spread": 0.6}}, "in_r²SCAN": {"start's_distance_from_the_void_Å": 3.2, "at_the_start": {"neighbours": {"Cu": {"count": 5, "shortest_Å": 2.65, "mean_Å": 2.84}, "Ta": {"count": 8, "shortest_Å": 2.76, "mean_Å": 3.0}}, "charge_e": -0.44, "volume_Å³": 20.2, "moment_μB": 0.0, "atoms_near": "Cu 1.19 -0.23 -2.36; Cu 2.47 -1.09 -0.26; Cu -0.37 -2.04 -1.75; Ta 0.70 -0.99 2.48; Ta -2.09 0.14 -1.91; Ta 0.17 2.35 -1.68; Ta 0.02 2.00 2.13; Ta -2.10 2.07 0.34; Cu 2.51 0.63 1.50; Ta -1.42 -2.48 1.04; Cu 1.03 -2.93 0.25; Ta -2.11 -0.13 2.50; Ta 2.78 1.69 -0.76; Cu -3.49 -0.42 0.24"}, "host_atoms_displaced_over_1_Å_at_the_start": {"Cu": 4}, "rise_in_the_cell's_pressure_on_insertion_GPa": 2.55, "estimated_change_at_a_relaxed_volume_eV": {"solution_energy": -0.16, "barrier": -0.06}, "at_the_top": {"neighbours": {"Cu": {"count": 4, "shortest_Å": 2.45, "mean_Å": 2.71}, "Ta": {"count": 7, "shortest_Å": 2.76, "mean_Å": 3.13}}, "charge_e": -0.28, "volume_Å³": 21.2, "moment_μB": 0.0}, "moving_most_across_the_top": "the guest", "at_the_end": {"neighbours": {"Cu": {"count": 5, "shortest_Å": 2.52, "mean_Å": 2.67}, "Ta": {"count": 7, "shortest_Å": 2.78, "mean_Å": 2.94}}, "charge_e": -0.41, "volume_Å³": 19.0, "moment_μB": 0.0}, "jump_Å": 2.34, "neighbours_left_behind": 6, "other_atoms_that_moved_over_1_Å": ["Cu 2.3", "Ta 2.1", "Cu 1.9"], "band": [[0.0, 0.0], [0.1, 0.16], [0.3, 0.6], [0.7, 1.3], [1.2, 1.49], [1.6, 1.43], [1.9, 1.46], [2.1, 1.46], [2.2, 1.44], [2.3, 1.43]], "other_bands'_tops_eV": ["1.49", "2.16", "2.19 (unfinished)", "3.54 (unfinished)"], "moved_with_spin": false, "rise_in_the_cell's_pressure_from_start_to_top_GPa": 0.42}}, {"cell": 3, "took_the_site_of_a_host_atom": "Cu", "barrier_eV": {"PBEsol": 0.97, "RPBE": 0.96}, "end_over_start_eV": {"PBEsol": -0.13, "RPBE": 0.0}, "log10_of_the_hop's_rate_per_s": {"100 °C": {"r²SCAN": -0.9, "PBEsol": -0.2, "RPBE": -0.1, "spread": 0.8}, "400 °C": {"r²SCAN": 5.5, "PBEsol": 5.9, "RPBE": 5.9, "spread": 0.4}}, "host_settled_by_eV": {"r²SCAN": 0.19}, "in_r²SCAN": {"start's_distance_from_the_void_Å": 1.7, "at_the_start": {"neighbours": {"Cu": {"count": 5, "shortest_Å": 2.69, "mean_Å": 2.81}, "Ta": {"count": 7, "shortest_Å": 2.71, "mean_Å": 2.93}}, "charge_e": -0.48, "volume_Å³": 20.0, "moment_μB": 0.0, "atoms_near": "Cu 2.57 -0.70 -0.41; Ta 0.86 -0.77 2.45; Cu 1.15 -0.24 -2.46; Cu -0.36 -2.07 -1.74; Ta -2.06 0.23 -1.86; Ta 0.12 2.35 -1.66; Cu 1.23 -2.64 0.24; Ta 0.06 2.15 1.99; Ta -1.35 -2.41 1.09; Ta -2.08 2.14 0.31; Cu 2.05 2.20 0.06; Ta -2.02 -0.03 2.51; Cu 2.87 0.72 1.58; Cu -3.43 -0.34 0.26"}, "host_atoms_displaced_over_1_Å_at_the_start": {"Cu": 3, "Ta": 1}, "rise_in_the_cell's_pressure_on_insertion_GPa": 2.89, "estimated_change_at_a_relaxed_volume_eV": {"solution_energy": -0.18, "barrier": -0.04}, "at_the_top": {"neighbours": {"Cu": {"count": 7, "shortest_Å": 2.47, "mean_Å": 2.66}, "Ta": {"count": 4, "shortest_Å": 2.72, "mean_Å": 2.94}}, "charge_e": -0.1, "volume_Å³": 18.5, "moment_μB": 0.0, "atoms_near": "Cu 1.34 -1.86 0.92; Cu 1.42 1.35 -1.61; Cu 0.17 -0.44 -2.50; Cu 1.03 2.33 0.68; Cu 2.64 0.27 0.35; Ta -1.91 1.48 -1.26; Ta -1.44 -1.40 1.91; Cu -0.74 -2.67 -0.49; Ta 0.82 0.49 2.74; Cu -2.58 -1.20 -0.73; Ta 2.32 -1.86 -1.59; Cu -3.32 0.80 0.84"}, "moving_most_across_the_top": "the guest", "at_the_end": {"neighbours": {"Cu": {"count": 7, "shortest_Å": 2.55, "mean_Å": 2.61}, "Ta": {"count": 4, "shortest_Å": 2.86, "mean_Å": 2.99}}, "charge_e": 0.0, "volume_Å³": 18.2, "moment_μB": 0.0}, "jump_Å": 2.48, "neighbours_left_behind": 6, "other_atoms_that_moved_over_1_Å": ["Cu 2.9", "Cu 2.5", "Cu 1.2", "Cu 1.2", "Ta 1.2", "Cu 1.0"], "band": [[0.0, 0.0], [0.0, 0.07], [0.2, 0.2], [0.4, 0.47], [0.7, 0.85], [1.3, 1.07], [1.6, 0.97], [2.0, 0.64], [2.3, 0.28], [2.4, 0.05], [2.5, -0.03]], "other_bands'_tops_eV": ["1.09", "1.67 (unfinished)", "2.02 (unfinished)", "3.11 (unfinished)"], "moved_with_spin": false, "rise_in_the_cell's_pressure_from_start_to_top_GPa": 0.28}}], "run_times": ["a search for paths on the learned potential PET-MAD-S 1.6 (101 atoms): 2,717 s on 16 vCPUs (Intel Xeon).", "r²SCAN relaxations and elastic bands in our DFT code, for a guest in a void, 12 runs (101 atoms): 1,306 to 10,120 s each on 16 vCPUs (AMD EPYC, AMD EPYC 9755, AMD EPYC 9R45, Intel Xeon, Intel Xeon 6975P-C).", "searches for saddles and their ends with a learned potential, and not DFT, 6 runs (101 atoms): 39 to 128 s each on one shared H100.", "r²SCAN relaxations and elastic bands in our DFT code, for a guest in a void (101 atoms): 59 s on one H100.", "searches for lower electronic states, and single points in r²SCAN, PBEsol and RPBE, in our DFT code, 4 runs (100 to 101 atoms): 58 to 170 s each on one H100.", "searches for lower electronic states, and single points in r²SCAN, PBEsol and RPBE, in our DFT code, 4 runs (101 atoms): 4,894 to 11,272 s each on 16 vCPUs (AMD EPYC 9755, Intel Xeon).", "r²SCAN relaxation of an element's crystal in our DFT code (2 atoms): 33 s on 8 vCPUs (AMD EPYC).", "PBEsol relaxation of an element's crystal in our DFT code (2 atoms): 26 s on 8 vCPUs (AMD EPYC).", "RPBE relaxation of an element's crystal in our DFT code (2 atoms): 28 s on 8 vCPUs (AMD EPYC).", "searches for lower electronic states, and single points in r²SCAN, PBEsol and RPBE, in our DFT code, 2 runs (100 atoms): 49 to 52 s each on one H200."]}